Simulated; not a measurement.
{"material": "amorphous SiO₂/largely crystalline HfO₂ with an oxide layer of 75% Sr and 25% V", "family": "dipole layers between amorphous silica and largely crystalline hafnia", "design": {"dopant": "V", "codopant": "Sr", "share": 75}, "added_cations_1e14_per_cm2": {"Sr": 5.44, "V": 1.81}, "method": "Learned potentials made this structure. NEP89 quenched the two films, and PET-MAD relaxed them, and then, with every mass set to 25 u, melted the middle of the stack at 5000 K, held it at 3200 K for 4.5 ps, cooled it to 1400 K in 9 ps and then to 100 K, and relaxed it. r²SCAN at 500 eV (PAW, Γ point, dipole correction) then relaxed it for up to 12 steps, towards 0.12 eV/Å. Atoms tagged 0 stayed where the potentials put them, and those tagged 2 moved as one body. The undoped stacks' and crystalline oxides' values were calculated beforehand in the DFT code, with the same PAW files. A threshold shift is the vacuum step of a blank, which is the same stack with a layer of HfO₂, less this stack's.", "check_against_measurements": "This method missed its check: for six elements, differences between mean shifts were 0.32 V off, where 0.25 was allowed and predicting no change gives 0.44. That supports a large change's direction, and not its size. The other quantities are unchecked. Measured with Sr alone, in other stacks: the most negative of five caps of unknown dose (Kirsch et al., Applied Physics Letters, 2008), whose shifts were 0.25 to 0.6 V in size (Sivasubramani et al., VLSI Symposium 2007). No measured shift was compared for V.", "limits": "There is no silicon channel, gate metal or fixed charge, and the layer was put at the interface by hand. The potentials have no explicit long-range electrostatics. PET-MAD's energies favour large dipoles more than r²SCAN's do, so it probably exaggerates differences between layers. The slab's free faces can set its gap. The melt's height is fixed by an assumed volume for each oxide, which the added thickness mostly repeats.", "note": "This is one small glass. Its step scatters from glass to glass by 0.6 to 1.2 V, depending on the layer, so only the mean of many is a prediction. A state's shares are as the DFT code divides it among the atoms, and another division would give other shares.", "zero_of_the_shifts": "The blank only adds HfO₂ to HfO₂, which should shift nothing, yet its vacuum step lies 0.26 ± 0.05 V from that of the stack with no layer, for an unknown cause. So the zero of these shifts is unsure by about that much, and those from the blank were mostly more negative than the measured ones.", "threshold_shift_of_all_cells_V": {"mean": -0.966, "standard_error": 0.083, "cells": 128, "mean_from_the_stack_with_no_layer": -0.702}, "r2SCAN": {"vacuum_step_hafnia_less_silica_eV": -2.317, "slab_gap_eV": 1.018, "highest_filled_state_shares": {"Si": 0.04, "O": 0.94, "Hf": 0.0, "V": 0.0, "Sr": 0.02}, "lowest_empty_state_shares": {"Si": 0.01, "O": 0.25, "Hf": 0.01, "V": 0.72, "Sr": 0.0}, "threshold_shift_V": 0.624, "largest_force_left_eV_per_angstrom": 0.095, "dopants": {"Sr": {"effective_coordination_number": 5.66, "oxygen_bond_angstrom": 2.514, "share_of_its_oxygens_on_Si": 0.61, "share_of_its_oxygens_on_Hf": 0.48}, "V": {"effective_coordination_number": 3.75, "oxygen_bond_angstrom": 1.745, "share_of_its_oxygens_on_Si": 0.44, "share_of_its_oxygens_on_Hf": 0.33}}, "Si_O_Si_bridges": 40, "oxygens_on_one_Si": 16, "O_O_bonds": 0}, "structure_from_the_learned_potentials": {"cell_angstrom": [10.5, 10.5, 29.0], "elements": "Si O O O O O Si O O O O O Si Si O Si O O O Si O O O Si O Si Si Si O O Si Si O Si Si Si O O O Si Si O Si O O Si O O O O O Si O Si O O O O Si O Si O Si O O O O O O O O O O O O O O O Hf Hf O O O O O Hf Hf Hf Hf O O O O O O O Hf O Hf Hf O Hf O Hf Hf O O O O O Hf O O O O O O Hf O O O Hf O O Hf Hf O Hf O O Hf O Hf Hf O Hf O O O O O O Hf Hf V O O Sr Sr Sr O Sr O O O V Sr O O Sr O O O", "tags": "1101111100111111100001001000011101100010000010000010101010100010111001111112221212212121112122112122222122211121121221121211111222122122111222111111111111111111111", "positions_angstrom": [[8.467, 10.444, 13.181], [1.217, 4.36, 12.843], [5.498, 1.942, 7.623], [5.484, 7.822, 11.792], [7.919, 1.368, 13.798], [3.625, 7.307, 10.044], [2.397, 6.534, 9.295], [0.446, 1.962, 12.619], [8.62, 5.064, 6.523], [3.021, 6.167, 7.829], [3.463, 1.497, 12.257], [0.294, 3.087, 14.924], [4.775, 8.372, 10.427], [7.059, 2.053, 15.045], [9.164, 4.069, 12.815], [1.662, 3.18, 15.822], [6.996, 6.857, 13.872], [2.45, 4.68, 5.62], [6.457, 4.384, 7.852], [3.416, 8.642, 6.084], [3.221, 0.674, 7.263], [8.299, 5.842, 9.005], [1.993, 8.897, 6.88], [6.089, 3.212, 6.8], [2.964, 5.987, 13.059], [8.752, 9.887, 7.145], [2.376, 6.126, 6.314], [6.188, 8.374, 7.635], [5.011, 3.895, 5.797], [3.63, 1.661, 9.731], [1.296, 6.005, 13.115], [3.147, 0.623, 10.97], [9.232, 0.253, 5.845], [10.468, 3.373, 13.303], [3.595, 5.465, 14.501], [0.744, 7.982, 7.406], [3.233, 3.182, 7.615], [9.786, 8.64, 7.317], [1.105, 7.519, 8.946], [7.53, 5.58, 7.639], [8.826, 3.444, 6.424], [0.48, 1.343, 7.463], [0.002, 1.269, 5.903], [3.533, 9.895, 5.053], [1.944, 5.258, 10.129], [3.462, 3.5, 6.016], [7.404, 2.807, 5.953], [4.726, 8.61, 7.017], [8.807, 0.345, 8.464], [3.287, 2.171, 5.109], [1.348, 3.523, 17.386], [3.953, 1.818, 8.164], [9.391, 9.778, 14.281], [2.821, 0.724, 5.656], [10.248, 1.941, 10.043], [9.991, 2.781, 5.496], [5.591, 1.532, 15.138], [9.069, 2.975, 7.966], [6.207, 8.183, 13.194], [6.768, 6.92, 7.217], [9.789, 1.638, 8.523], [0.836, 6.633, 6.476], [0.131, 1.012, 11.352], [7.237, 9.408, 6.971], [4.033, 9.784, 10.765], [1.53, 0.279, 10.907], [9.325, 0.15, 11.779], [3.229, 7.18, 5.403], [1.272, 0.677, 5.142], [2.772, 4.201, 15.191], [7.932, 1.834, 16.44], [5.902, 8.544, 9.251], [1.129, 5.347, 19.862], [9.042, 5.434, 20.188], [1.07, 2.042, 19.746], [10.13, 5.427, 23.897], [2.072, 5.433, 23.937], [7.641, 3.685, 22.129], [2.48, 1.853, 18.256], [0.924, 0.178, 23.517], [0.526, 8.657, 16.025], [10.167, 3.677, 21.94], [2.074, 8.927, 23.937], [7.277, 9.358, 12.854], [4.874, 5.439, 23.878], [10.471, 3.769, 19.866], [3.505, 8.932, 22.402], [5.073, 3.519, 19.72], [5.152, 7.312, 19.858], [6.287, 9.155, 19.804], [4.876, 1.938, 23.88], [1.058, 9.012, 20.082], [10.166, 7.179, 21.94], [4.915, 7.184, 21.92], [8.837, 0.138, 18.328], [9.019, 1.952, 20.241], [8.758, 5.435, 22.425], [6.759, 3.982, 18.648], [8.757, 1.935, 22.424], [0.925, 7.18, 23.519], [7.643, 7.187, 22.129], [6.166, 0.187, 23.512], [4.874, 8.936, 23.876], [4.969, 0.19, 19.863], [0.926, 3.679, 23.519], [2.386, 0.179, 22.119], [4.914, 3.682, 21.924], [3.782, 0.237, 18.279], [9.24, 7.261, 18.219], [5.745, 6.012, 16.33], [6.167, 3.686, 23.512], [2.239, 1.671, 16.058], [1.153, 0.121, 18.126], [7.314, 5.437, 23.941], [6.257, 1.658, 19.457], [2.389, 3.682, 22.122], [10.13, 8.935, 23.896], [10.348, 0.166, 19.792], [5.177, 8.671, 14.346], [2.076, 1.928, 23.936], [5.064, 5.026, 14.079], [6.167, 7.187, 23.509], [9.275, 3.701, 18.217], [3.726, 8.931, 20.273], [4.996, 8.006, 16.282], [2.458, 9.008, 18.494], [6.665, 8.836, 16.954], [3.506, 1.932, 22.405], [7.317, 1.938, 23.946], [7.639, 0.188, 22.13], [7.926, 2.15, 18.434], [7.314, 8.938, 23.942], [3.505, 5.434, 22.404], [7.842, 8.745, 18.559], [2.386, 7.182, 22.117], [8.757, 8.938, 22.423], [9.047, 8.928, 20.297], [3.907, 3.312, 18.187], [3.773, 1.913, 20.312], [4.914, 0.185, 21.923], [10.134, 1.929, 23.893], [10.165, 0.175, 21.937], [0.102, 7.164, 19.773], [8.139, 5.463, 18.18], [1.897, 8.098, 15.286], [0.232, 6.789, 12.27], [3.423, 6.678, 15.578], [2.801, 5.464, 17.865], [3.323, 3.897, 11.528], [3.739, 0.405, 14.435], [1.442, 7.35, 18.241], [10.215, 0.548, 16.032], [3.149, 9.032, 16.355], [8.183, 5.707, 16.089], [4.169, 7.601, 18.163], [6.724, 5.41, 15.06], [9.36, 7.416, 14.409], [7.075, 3.722, 14.891], [4.304, 5.427, 20.095], [9.84, 5.222, 10.552], [2.076, 8.943, 13.917], [1.066, 6.441, 14.693], [6.832, 6.801, 18.967]]}, "structure_after_r2SCAN": {"cell_angstrom": [10.5, 10.5, 29.0], "elements": "Si O O O O O Si O O O O O Si Si O Si O O O Si O O O Si O Si Si Si O O Si Si O Si Si Si O O O Si Si O Si O O Si O O O O O Si O Si O O O O Si O Si O Si O O O O O O O O O O O O O O O Hf Hf O O O O O Hf Hf Hf Hf O O O O O O O Hf O Hf Hf O Hf O Hf Hf O O O O O Hf O O O O O O Hf O O O Hf O O Hf Hf O Hf O O Hf O Hf Hf O Hf O O O O O O Hf Hf V O O Sr Sr Sr O Sr O O O V Sr O O Sr O O O", "tags": "1101111100111111100001001000011101100010000010000010101010100010111001111112221212212121112122112122222122211121121221121211111222122122111222111111111111111111111", "positions_angstrom": [[8.721, 10.274, 12.927], [1.476, 4.345, 12.644], [5.498, 1.942, 7.623], [5.653, 7.668, 11.637], [7.96, 1.135, 13.462], [3.62, 7.449, 9.987], [2.428, 6.591, 9.285], [0.437, 2.007, 12.615], [8.62, 5.064, 6.523], [3.021, 6.167, 7.829], [3.685, 1.6, 12.253], [0.796, 3.161, 14.855], [4.854, 8.386, 10.412], [7.485, 1.754, 14.922], [9.418, 4.29, 13.073], [2.245, 3.199, 15.598], [7.33, 6.799, 13.695], [2.45, 4.68, 5.62], [6.457, 4.384, 7.852], [3.416, 8.642, 6.084], [3.221, 0.674, 7.263], [8.299, 5.824, 9.009], [1.993, 8.897, 6.88], [6.089, 3.212, 6.8], [3.336, 5.895, 12.697], [8.752, 9.887, 7.145], [2.376, 6.126, 6.314], [6.188, 8.374, 7.635], [5.011, 3.895, 5.797], [3.753, 1.659, 9.736], [1.676, 5.986, 12.869], [3.335, 0.665, 11.02], [9.232, 0.253, 5.845], [10.743, 3.485, 13.307], [4.116, 5.404, 14.069], [0.744, 7.982, 7.406], [3.233, 3.182, 7.615], [9.786, 8.64, 7.317], [1.091, 7.514, 8.946], [7.53, 5.58, 7.639], [8.826, 3.444, 6.424], [0.48, 1.343, 7.463], [0.002, 1.269, 5.903], [3.533, 9.895, 5.053], [2.042, 5.299, 10.123], [3.462, 3.5, 6.016], [7.404, 2.807, 5.953], [4.726, 8.61, 7.017], [8.807, 0.345, 8.464], [3.287, 2.171, 5.109], [2.117, 3.513, 17.203], [3.953, 1.818, 8.164], [9.624, 9.707, 14.097], [2.821, 0.724, 5.656], [10.361, 1.988, 9.999], [9.991, 2.781, 5.496], [6.159, 1.122, 15.454], [9.069, 2.975, 7.966], [6.601, 8.055, 12.887], [6.768, 6.92, 7.217], [9.789, 1.638, 8.523], [0.836, 6.633, 6.476], [0.304, 1.081, 11.291], [7.237, 9.408, 6.971], [4.231, 9.821, 10.898], [1.726, 0.381, 10.926], [9.601, 0.07, 11.582], [3.229, 7.18, 5.403], [1.272, 0.677, 5.142], [3.311, 4.21, 14.899], [8.717, 1.71, 16.009], [5.947, 8.6, 9.231], [2.026, 5.276, 19.43], [9.955, 5.317, 19.712], [1.95, 1.909, 19.377], [11.061, 5.322, 23.413], [3.004, 5.328, 23.452], [8.572, 3.58, 21.644], [3.326, 1.744, 17.877], [1.856, 0.073, 23.033], [1.126, 8.678, 15.701], [11.098, 3.572, 21.456], [3.005, 8.822, 23.452], [7.715, 9.105, 12.381], [5.805, 5.334, 23.394], [11.402, 3.674, 19.33], [4.436, 8.827, 21.918], [5.92, 3.415, 19.238], [6.027, 7.216, 19.378], [7.147, 9.068, 19.213], [5.807, 1.834, 23.396], [1.921, 8.891, 19.635], [11.098, 7.074, 21.456], [5.846, 7.079, 21.436], [9.659, 0.012, 17.851], [9.904, 1.83, 19.761], [9.689, 5.33, 21.94], [7.605, 3.861, 18.216], [9.688, 1.83, 21.94], [1.856, 7.075, 23.035], [8.574, 7.082, 21.645], [7.096, 0.082, 23.028], [5.805, 8.831, 23.392], [5.836, 0.084, 19.38], [1.857, 3.574, 23.035], [3.318, 0.074, 21.634], [5.845, 3.577, 21.44], [4.602, 0.126, 17.84], [10.088, 7.096, 17.678], [6.213, 5.728, 15.982], [7.098, 3.581, 23.027], [2.842, 1.691, 15.722], [1.982, 0.036, 17.698], [8.245, 5.332, 23.457], [7.112, 1.566, 19.035], [3.32, 3.577, 21.638], [11.061, 8.83, 23.412], [11.195, 0.044, 19.314], [5.712, 8.788, 14.024], [3.007, 1.823, 23.452], [5.539, 4.899, 13.574], [7.098, 7.082, 23.025], [10.102, 3.573, 17.748], [4.617, 8.833, 19.819], [5.744, 7.842, 15.806], [3.292, 8.916, 18.062], [7.56, 8.453, 16.396], [4.437, 1.827, 21.92], [8.248, 1.833, 23.462], [8.57, 0.083, 21.646], [8.767, 2.035, 18.012], [8.245, 8.833, 23.458], [4.436, 5.329, 21.92], [8.71, 8.605, 18.019], [3.317, 7.077, 21.633], [9.688, 8.833, 21.939], [9.918, 8.775, 19.788], [4.746, 3.209, 17.721], [4.637, 1.806, 19.835], [5.844, 0.08, 21.439], [11.065, 1.824, 23.409], [11.096, 0.07, 21.453], [0.953, 7.05, 19.275], [8.971, 5.315, 17.74], [2.484, 8.063, 14.971], [0.562, 6.824, 12.141], [4.08, 6.661, 15.096], [3.702, 5.392, 17.417], [3.664, 3.896, 11.214], [4.344, 0.348, 14.236], [2.279, 7.252, 17.742], [10.937, 0.494, 15.54], [3.826, 8.938, 15.968], [8.681, 5.457, 15.69], [5.01, 7.538, 17.706], [7.182, 5.122, 14.73], [9.778, 7.336, 14.34], [7.246, 3.415, 14.764], [5.172, 5.335, 19.62], [9.967, 5.366, 10.496], [2.645, 8.906, 13.597], [1.594, 6.431, 14.459], [7.716, 6.663, 18.573]]}, "run_times": ["melt and quench of 2 cells with the learned potential PET-MAD, 64 runs (163 atoms): 2,560 to 5,248 s each on 4 vCPUs (AMD EPYC, Intel Xeon).", "r²SCAN relaxation, 128 runs (163 atoms): 107 to 1,574 s each on 16 vCPUs (AMD EPYC, Intel Xeon).", "HSE06 single point, 4 runs (163 atoms): 439 to 1,027 s each on 16 vCPUs (AMD EPYC, Intel Xeon)."]}